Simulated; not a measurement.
{"subject": "Diffusion of one Na adatom on bare InP(110)", "series": ["Adatoms on bare InP(110), in which the adatom changes", "Na adatoms on bare faces of compounds and semiconductors, in which the substrate changes"], "substrate": "The cell has In₃₀P₃₀ and one adatom, in 12.49 × 11.77 Å at 90°, and is 24.3 Å high. The slab was cut from the bulk crystal, with 5 atomic layers and a bare, relaxed back. The lowest 2 are held. Its lattice constants are r²SCAN+rVV10's. The clean slab was relaxed in each semilocal method, also from one random shake, which found nothing lower by over 0.02 eV.", "method": {"r²SCAN+rVV10": "Plane-wave PAW in the DFT code, with a cutoff of 450 eV (the middle of a smooth one), 2 × 2 k-points shifted off Γ, Gaussian smearing of 0.01 eV extrapolated to zero, and a dipole correction. Spin is collinear, with a free moment. Each site and saddle is converged to 0.03 eV/Å on DFT's own forces, and each saddle's DFT curvature along its path is negative or nearly zero, unless a doubt says otherwise. Forces had an SCF tolerance of 1e-6 eV an atom, which is looser than the default. Each energy had the default, and the program's search for lower electronic states.", "rev-vdW-DF2": "Converged in the same way in the same cell, with a cutoff of 420 eV. Its points began at r²SCAN+rVV10's, and it had no search of its own for other sites or paths.", "PBEsol": "Converged in the same way in the same cell, with a cutoff of 420 eV. Its points began at r²SCAN+rVV10's, and it had no search of its own for other sites or paths.", "HSE06+D3(BJ)": "Single points on r²SCAN+rVV10's structures, at 420 eV, with the search for lower electronic states. D3 has its published weights, under which its coefficients can jump along a path, so the barriers are HSE06's without it. Only each route's highest saddle was repeated.", "search": "The learned potential PET-MAD-S v1.6.0, corrected to this case's 149 r²SCAN+rVV10 points, proposed the structures. From 17 unlike places it found 1 site and traced 4 paths between sites. Exchange with the surface's atoms isn't covered. Every energy here is DFT's, but which sites a saddle joins, and the stability of each point in other directions, rest on that corrected potential. One more round let routes stop at minima beneath the surface that lie above the lowest site, and gave no clearly lower route on the corrected potential.", "left_out": "The energies have no zero-point or thermal part, and no spin–orbit coupling. The cell is neutral, and the surface has no defects but those named."}, "known_errors": ["Against 87 measured barriers on flat faces, mostly of metals, r²SCAN+rVV10's median error is 26% (0.08 eV), more often too high than too low, which misses our mark of 20%. Between cases that share an adatom or a substrate and differ by over 0.1 eV, it has the right order in 169 of 186 pairs, with a mean error of 47% of the mean difference. The measurements have errors too, and those of different laboratories sometimes differ severalfold. Only 9 of them aren't on metals (Ge(001), Si(001), TiO2(110), graphene), and there the median error is 31% (0.09 eV), or 26% in PBEsol.", "Against 26 measured adsorption energies of metal atoms, nearly all on metals, r²SCAN+rVV10's median error is 26% (0.53 eV; always guessing the measured median gives 15%), and it binds too strongly in 21. That misses our mark of 10%.", "A harder search from other starts, begun on another potential, was made for 19 random cases of this sort (4 slower ones, on the less symmetric faces above all, had not ended, and may do worse). It changed 1 of 18 barriers by over 0.03 eV (+0.12 eV), and 3 more had a value in only one of the searches. Rearranged structures are only met by chance, and it met one over 0.1 eV below the usual search's lowest in 4 of those cases. In one its lowest site was 0.1 eV (3%) lower.", "Thicker or wider slabs of this sort weren't tried with an adatom."], "meanings": "An adsorption energy is from the clean slab and the free atom, and is negative where the atom binds. A barrier for hopping is the highest saddle on the lowest route that was found from the adatom's lowest site to a copy of it, less that site's energy. A structure counts as rearranged, and not as a site, if an atom of the slab has left its place, or if the adatom lies over 2 Å below where it would touch the slab from above (by covalent radii).", "energies_eV": {"barrier for hopping, in any other direction": {"r²SCAN+rVV10": 0.627, "rev-vdW-DF2": 0.581, "PBEsol": 0.591, "HSE06": 0.601}, "adsorption energy": {"r²SCAN+rVV10": -1.772, "rev-vdW-DF2": -1.545, "PBEsol": -1.584, "HSE06+D3(BJ)": -1.752}}, "not_found": ["r²SCAN+rVV10 has no barrier for hopping in the easiest direction, as it didn't converge on a saddle at the top of the path."], "agreement_between_methods": ["The adsorption energy spans 0.227 eV among these 4 methods, or 14% of their mean size.", "They agree on the sign of each energy that more than one of them gives."], "rates_per_second": {"about": "At 25, 100, 250 and 400 °C, for crossing one copy of that saddle from the site that its barrier counts from, by transition-state theory with no tunnelling or recrossing. Every method takes r²SCAN+rVV10's prefactors, which treat the adatom alone, on a held slab, as a quantum harmonic oscillator. The prefactors haven't been checked against measurements, and an error of 0.1 eV in a barrier changes a rate 49-fold at 25 °C and 5.6-fold at 400 °C.", "hopping, in any other direction": {"prefactor": "3.3e12, 3.3e12, 3.2e12, 3.2e12 (from vibrations of 3.0, 3.4 and 4.5 THz at the site, and 2.5 and 5.4 THz across the saddle)", "r²SCAN+rVV10": "8.2e1, 1.1e4, 3.0e6, 6.6e7", "rev-vdW-DF2": "4.9e2, 4.6e4, 8.2e6, 1.5e8", "PBEsol": "3.3e2, 3.4e4, 6.6e6, 1.2e8", "HSE06": "2.3e2, 2.5e4, 5.3e6, 1.0e8", "fastest_over_slowest": "6, 4.2, 2.8, 2.2"}}, "routes_in_r²SCAN+rVV10": {"barrier for hopping, in any other direction": "The route runs across the [1-10] chains. On the corrected potential the route has 1 move, of 5.9 Å, and advances by (0.0, 5.9) Å."}, "sites_and_saddles_in_r²SCAN+rVV10": {"lowest site": {"nearest_neighbours_A": "1 P at 2.89, 1 P at 2.90, 1 In at 3.21, 1 In at 3.51", "height_over_the_clean_slab's_outermost_atom_A": 1.19, "most_displaced_atom_of_the_slab": "In, by 0.48 Å", "adatom's_Bader_charge_e": 0.84, "adatom's_Hirshfeld_moment_muB": 0.14, "cell's_moment_muB": 1.0, "highest_filled_and_lowest_empty_level_at_the_sampled_k_points_from_the_vacuum_eV": {"r²SCAN+rVV10": [-4.13, -3.27], "HSE06+D3(BJ)": [-4.22, -3.12]}, "atoms_around_the_adatom_A": "Na 0.00 0.00 0.00; P -2.04 -1.62 -1.26; P 2.05 -1.62 -1.26; In 0.00 2.88 -1.40; In 0.00 -2.92 -1.94; P 0.00 1.26 -3.45; In -2.04 -0.24 -3.46; In 2.04 -0.24 -3.47"}, "saddle of the hop in another direction": {"energy_over_the_lowest_site_eV": 0.627, "nearest_neighbours_A": "1 P at 2.75, 1 In at 3.08", "height_over_the_clean_slab's_outermost_atom_A": 2.26, "most_displaced_atom_of_the_slab": "In, by 0.47 Å", "adatom's_Bader_charge_e": 0.84, "adatom's_Hirshfeld_moment_muB": 0.15, "cell's_moment_muB": 1.0, "highest_filled_and_lowest_empty_level_at_the_sampled_k_points_from_the_vacuum_eV": {"r²SCAN+rVV10": [-3.48, -2.63], "HSE06+D3(BJ)": [-3.6, -2.54]}, "adatom's_rough_share_of_the_motion_along_the_path": 0.98, "atoms_around_the_adatom_A": "Na 0.00 0.00 0.00; P 0.46 1.39 -2.33; In -1.69 -0.11 -2.58; In 2.58 0.22 -2.98; P -3.69 1.45 -2.24; P 0.46 -4.41 -2.27"}}, "clean_surface": {"band_edges_on_a_Γ_centred_2x2_mesh_from_the_vacuum_eV": {"r²SCAN+rVV10": [-5.41, -4.07], "HSE06+D3(BJ)": [-5.6, -3.91]}, "the_same_at_the_k_points_of_the_adatom's_runs,_which_can_miss_the_edges": {"r²SCAN+rVV10": [-5.66, -3.79], "HSE06+D3(BJ)": [-5.86, -3.61]}}, "free_atom": {"moment_muB": {"r²SCAN+rVV10": 1.0, "rev-vdW-DF2": 1.0, "PBEsol": 1.0, "HSE06+D3(BJ)": 1.0}}, "run_times": ["r²SCAN+rVV10 relaxation of a clean slab (60 atoms): 77 s on 16 vCPUs (AMD EPYC).", "search for sites and paths on the learned potential PET-MAD-S v1.6.0 (61 atoms): 117 s on 8 vCPUs (AMD EPYC).", "r²SCAN+rVV10 single points that steer the search in the DFT code, 22 runs (61 atoms): 9 to 19 s each on one H100.", "search for sites and paths on the learned potential PET-MAD-S v1.6.0, corrected to the DFT points so far, 13 runs (61 atoms): 227 to 813 s each on 8 vCPUs (AMD EPYC, Intel Xeon).", "r²SCAN+rVV10 points that settle a minimum, and its search for lower states, in the DFT code, 3 runs (61 atoms): 48 to 54 s each on one H100.", "r²SCAN+rVV10 points that settle a saddle, and its search for lower states, in the DFT code, 18 runs (61 atoms): 33 to 78 s each on one H100.", "r²SCAN+rVV10 single point of a clean slab, with the search for lower states, in the DFT code (60 atoms): 274 s on 16 vCPUs (Intel Xeon).", "r²SCAN+rVV10 states of a free atom in the DFT code (1 atoms): 26 s on 8 vCPUs (AMD EPYC).", "r²SCAN+rVV10 single point of a clean slab, for its band edges, in the DFT code (60 atoms): 9 s on one H200.", "r²SCAN+rVV10 single points for the adatom's vibrations in the DFT code, 2 runs (61 atoms): 20 to 29 s each on one H100.", "rev-vdW-DF2 relaxation of a clean slab, 2 runs (60 atoms): 17 to 62 s each on 16 vCPUs (AMD EPYC).", "rev-vdW-DF2 single point of a clean slab, with the search for lower states, in the DFT code (60 atoms): 73 s on 16 vCPUs (AMD EPYC).", "rev-vdW-DF2 states of a free atom in the DFT code (1 atoms): 87 s on 8 vCPUs (Intel Xeon).", "rev-vdW-DF2 points that settle a minimum, and its search for lower states, in the DFT code (61 atoms): 50 s on one H100.", "rev-vdW-DF2 points that settle a saddle, and its search for lower states, in the DFT code (61 atoms): 38 s on one H100.", "PBEsol relaxation of a clean slab, 2 runs (60 atoms): 11 to 44 s each on 16 vCPUs (AMD EPYC).", "PBEsol single point of a clean slab, with the search for lower states, in the DFT code (60 atoms): 38 s on 16 vCPUs (AMD EPYC).", "PBEsol states of a free atom in the DFT code (1 atoms): 9 s on 8 vCPUs (AMD EPYC).", "PBEsol points that settle a minimum, and its search for lower states, in the DFT code (61 atoms): 27 s on one H100.", "PBEsol points that settle a saddle, and its search for lower states, in the DFT code (61 atoms): 39 s on one H100.", "HSE06+D3(BJ) single point of a clean slab, with the search for lower states, in the DFT code (60 atoms): 29 s on one H200.", "HSE06+D3(BJ) states of a free atom in the DFT code (1 atoms): 36 s on 8 vCPUs (AMD EPYC).", "HSE06+D3(BJ) single point of a clean slab, for its band edges, in the DFT code (60 atoms): 9 s on one H200.", "HSE06+D3(BJ) single points, with the search for lower states, in the DFT code (61 atoms): 43 s on one H100."]}